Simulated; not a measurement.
{"formula": "CaHfCu2", "space_group": "P4/mmm", "property": "relaxed structure and formation energy", "method": {"name": "r²SCAN", "program": "dft", "known_error": "On alloys and other crystals with few anions or none in our tests, it missed measured formation enthalpies by 0.05 eV per atom and volumes by 1.5% on average. Its competing phases and elements may have used any of our builds. Put on one zero, their energies agreed within 0.13 meV per atom in nine of ten, but about one magnetic run in fifty ended in another state."}, "notes": ["A learned potential took the relaxation's first steps, and DFT finished it. No distortion of lower symmetry was looked for, except any that an order of spins or orbitals brings, so the crystal may be unstable against one.", "The values with spin–orbit coupling rest on a further run, with no atom moved. All the others leave it out.", "The hull is built from a list of measured and predicted phases of these elements, in the same method. Most of those were relaxed by a learned potential and then loosely by DFT, which in a few left the potential's cell as it was.", "In our tests the cohesive energies of 22 transition metals missed by 0.4 eV per atom on average, and a compound carries its elements' errors in proportion.", "The states at the Fermi level are averaged over about 0.1 eV.", "The formation energy is relative to fcc Ca, hcp Hf and fcc Cu.", "Our list of phases has no other structure of this formula, so none was compared."], "values": {"formation_energy_eV_per_atom": -0.068, "energy_above_hull_meV_per_atom": 82, "cohesive_energy_eV_per_atom": 4.13, "band_gap_eV": 0.0, "states_at_fermi_level_per_eV_per_atom": 0.63, "unenhanced_sommerfeld_coefficient_mJ_per_K2_per_mol_of_atoms": 1.48, "density_g_per_cm3": 7.48, "volume_Å3_per_atom": 19.19, "magnetic_order": "none", "formation_energy_with_spin_orbit_eV_per_atom": -0.071, "band_gap_with_spin_orbit_eV": 0.0, "states_at_fermi_level_with_spin_orbit_per_eV_per_atom": 0.62, "dimensions_of_bonding": 3, "is_polar": false, "nearest_neighbours_Å": {"Cu–Cu": 2.7, "Hf–Cu": 2.72, "Ca–Cu": 3.15}, "neighbours": {"Ca": "8 Cu at 3.15 Å, 4 Ca at 3.34 Å and 2 Hf at 3.44 Å", "Hf": "8 Cu at 2.72 Å, 4 Hf at 3.34 Å and 2 Ca at 3.44 Å", "Cu": "5 Cu (1 at 2.70 and 4 at 3.34 Å), 4 Hf at 2.72 Å and 4 Ca at 3.15 Å"}, "lowest_mixture_of_other_formulas": [{"formula": "Hf7Cu10", "space_group": "Cmce", "share_of_atoms": 0.607, "formation_energy_eV_per_atom": -0.19, "structure_is_from": "the Materials Project"}, {"formula": "Ca2Cu", "space_group": "Pnma", "share_of_atoms": 0.321, "formation_energy_eV_per_atom": -0.084, "structure_is_from": "the Materials Project"}, {"formula": "CaCu", "space_group": "P2_1/m", "share_of_atoms": 0.071, "formation_energy_eV_per_atom": -0.108, "structure_is_from": "the Materials Project"}], "energy_above_that_mixture_meV_per_atom": 82}, "structure": {"cell": {"a": 3.341, "c": 6.876}, "sites": [["Ca", "1a", 0, 0, 0], ["Hf", "1b", 0, 0, 0.5], ["Cu", "2h", 0.5, 0.5, 0.304]], "relaxed_in": "r²SCAN", "before_relaxation": {"source": "a calculated one from the Alexandria database", "space_group": "P4/mmm", "cell": {"a": 3.35, "c": 6.944}, "sites": [["Ca", "1a", 0, 0, 0], ["Hf", "1b", 0, 0, 0.5], ["Cu", "2h", 0.5, 0.5, 0.2998]]}}, "notes_on_the_results": {"notes": ["No lower state came from starting with parallel or opposed spins."]}, "run_times": {"relaxation_and_ground_state": ["The learned potential PET-MAD, first guess at the structure, which DFT may not use (4 atoms): 14 s on 4 vCPUs (AMD EPYC).", "r²SCAN single point, 11 runs: from 7 s (4 atoms, 486 k-points, light settings) to 21 s (8 atoms, 256 k-points, spin-polarised, light settings) on 4 vCPUs, summing to 2.5 min.", "r²SCAN relaxation (4 atoms, 486 k-points, 6 steps): 11 s on 4 vCPUs (AMD EPYC).", "r²SCAN relaxation (4 atoms, 2,700 k-points, 5 steps): 19 s on 16 vCPUs (Intel Xeon).", "r²SCAN single point with band energies (4 atoms, 576 k-points, bands at 270 k-points): 30 s on 4 vCPUs (Intel Xeon).", "r²SCAN single point with density of states (4 atoms, 1,728 k-points): 12 s on 4 vCPUs (Intel Xeon).", "r²SCAN+SOC single point with density of states (4 atoms, 1,728 k-points): 15 s on 16 vCPUs (Intel Xeon).", "Together these used 23 vCPU-minutes."]}}